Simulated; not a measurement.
{"formula": "Ti3Ru4Ga", "space_group": "Pmmm", "property": "relaxed structure and formation energy", "method": {"name": "r²SCAN", "program": "dft", "known_error": "On alloys and other crystals with few anions or none in our tests, it missed measured formation enthalpies by 0.05 eV per atom and volumes by 1.5% on average. Its competing phases and elements may have used any of our builds. Put on one zero, their energies agreed within 0.13 meV per atom in nine of ten, but about one magnetic run in fifty ended in another state."}, "notes": ["A learned potential took the relaxation's first steps, and DFT finished it. No distortion of lower symmetry was looked for, except any that an order of spins or orbitals brings, so the crystal may be unstable against one.", "The hull is built from a list of measured and predicted phases of these elements, in the same method. Most of those were relaxed by a learned potential and then loosely by DFT, which in a few left the potential's cell as it was.", "In our tests the cohesive energies of 22 transition metals missed by 0.4 eV per atom on average, and a compound carries its elements' errors in proportion.", "The states at the Fermi level are averaged over about 0.1 eV.", "A label such as Ti1 counts that element's sites, in the structure's order.", "The formation energy is relative to ω-Ti (lower in r²SCAN than its usual form), hcp Ru and α-Ga."], "values": {"formation_energy_eV_per_atom": -0.767, "energy_above_hull_meV_per_atom": 14, "cohesive_energy_eV_per_atom": 6.03, "band_gap_eV": 0.0, "states_at_fermi_level_per_eV_per_atom": 0.32, "unenhanced_sommerfeld_coefficient_mJ_per_K2_per_mol_of_atoms": 0.76, "density_g_per_cm3": 9.06, "volume_Å3_per_atom": 14.15, "magnetic_order": "none", "dimensions_of_bonding": 3, "is_polar": false, "nearest_neighbours_Å": {"Ti–Ru": 2.59, "Ru–Ga": 2.63}, "neighbours": {"Ti1": "8 Ru at 2.63 Å and 6 Ti (2 at 3.07 and 4 at 3.08 Å)", "Ti2": "8 Ru (2 at 2.59, 4 at 2.63 and 2 at 2.70 Å), 2 Ga at 2.99 Å and 4 Ti (2 at 3.07 and 2 at 3.08 Å)", "Ru1": "8 Ti (4 at 2.63 and 4 at 2.70 Å) and 6 Ru (4 at 3.02 and 2 at 3.07 Å)", "Ru2": "4 Ti at 2.59 Å, 4 Ga at 2.63 Å and 6 Ru (4 at 3.05 and 2 at 3.07 Å)", "Ru3": "6 Ti at 2.63 Å, 2 Ga at 2.66 Å and 6 Ru (2 at 3.02, 2 at 3.05 and 2 at 3.07 Å)", "Ga": "8 Ru (4 at 2.63 and 4 at 2.66 Å), 4 Ti at 2.99 Å and 2 Ga at 3.07 Å"}, "lowest_mixture_of_other_formulas": [{"formula": "Ti5Ru6Ga", "space_group": "Immm", "share_of_atoms": 0.5, "formation_energy_eV_per_atom": -0.806, "structure_is_from": "Alexandria"}, {"formula": "Ti2Ru3Ga", "space_group": "P-3m1", "share_of_atoms": 0.5, "formation_energy_eV_per_atom": -0.754, "structure_is_by_analogy": true}], "energy_above_that_mixture_meV_per_atom": 13}, "structure": {"cell": {"a": 3.068, "b": 4.282, "c": 8.616}, "sites": [["Ti", "1a", 0, 0, 0], ["Ti", "2r", 0, 0.5, 0.2573], ["Ru", "1f", 0.5, 0.5, 0], ["Ru", "1h", 0.5, 0.5, 0.5], ["Ru", "2s", 0.5, 0, 0.248], ["Ga", "1c", 0, 0, 0.5]], "relaxed_in": "r²SCAN", "before_relaxation": {"source": "a calculated one from the Alexandria database", "space_group": "Pmmm", "cell": {"a": 3.089, "b": 4.314, "c": 8.666}, "sites": [["Ti", "1a", 0, 0, 0], ["Ti", "2r", 0, 0.5, 0.2569], ["Ru", "1f", 0.5, 0.5, 0], ["Ru", "1h", 0.5, 0.5, 0.5], ["Ru", "2s", 0.5, 0, 0.2474], ["Ga", "1c", 0, 0, 0.5]]}}, "notes_on_the_results": {"notes": ["The crystal lies 14 meV per atom above another structure of this formula, one built by analogy with a form of Ti₃Co₄Ga, in space group R-3m. That structure has a formation energy of −0.781 eV per atom and 14.1 Å³ per atom, and is listed with 8 atoms in its primitive cell. On its own mesh of k-points, that structure's gap is zero in r²SCAN.", "The relaxed crystal is itself among the listed phases, one from Alexandria.", "No lower state came from starting with parallel spins."]}, "run_times": {"relaxation_and_ground_state": ["The learned potential PET-MAD, first guess at the structure, which DFT may not use (8 atoms): 13 s on 4 vCPUs (AMD EPYC).", "r²SCAN single point, 5 runs (8 atoms): from 9 s (288 k-points, light settings) to 18 s (704 k-points) on 4 vCPUs (AMD EPYC), summing to 68 s.", "r²SCAN relaxation, 2 runs (8 atoms): 7 s (324 k-points, 5 steps) and 7 s (704 k-points, 4 steps) on 16 vCPUs (AMD EPYC).", "r²SCAN single point with band energies (8 atoms, 420 k-points, bands at 345 k-points): 6 s on 16 vCPUs (AMD EPYC).", "Together these used 11 vCPU-minutes."]}}